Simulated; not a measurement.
{"formula": "InPa(BO3)2", "space_group": "C2/c", "property": "band gap", "method": {"name": "HSE06, without phonons or spin–orbit coupling, but for the values that name the coupling", "program": "dft", "known_error": "In our three tests on gaps that end in an empty f level, HSE06 without spin–orbit coupling lay 0 to 1.1 eV above the measured optical gap."}, "notes": ["The change that spin–orbit coupling makes to the gap is from HSE06 made self-consistent with it.", "The remaining notes are on the crystal's structure and ground state.", "Few compounds of Pa have been made, so a missing competing phase is likelier than usual."], "caution": "The crystal's structure or ground state is in some doubt; see the notes after the results.", "values": {"band_gap_eV": 3.03, "gap_type": "direct", "valence_top_at": "Γ", "conduction_bottom_at": "Γ", "least_direct_gap_eV": 3.03, "band_gap_with_spin_orbit_eV": 2.87, "gap_type_with_spin_orbit": "indirect, but nearly direct", "least_direct_gap_with_spin_orbit_eV": 2.88}, "structure": {"cell": {"a": 8.612, "b": 9.491, "c": 7.045, "beta": 110.03}, "sites": [["In", "4e", 0, 0.0981, 0.25], ["Pa", "4e", 0, 0.6004, 0.25], ["B", "8f", 0.2224, 0.3725, 0.2406], ["O", "8f", 0.069, 0.3768, 0.087], ["O", "8f", 0.1676, 0.2331, 0.7448], ["O", "8f", 0.2501, 0.4825, 0.3731]], "relaxed_in": "r²SCAN", "starting_structure": "a calculated one from the Alexandria database"}, "ground_state": {"method": "r²SCAN", "program": "dft", "energy_above_hull_meV_per_atom": 97, "band_gap_eV": 1.99, "band_gap_with_spin_orbit_eV": 1.81, "magnetic_order": "none"}, "notes_on_the_results": {"notes": ["The remaining notes are on the crystal's structure and ground state.", "Started from a learned potential's guess instead, DFT relaxes the crystal into another form, with space group C2/c and 14.68 Å³ per atom, which is 19 meV per atom lower, and which the energy above the hull doesn't count."]}, "run_times": {"this_property": ["HSE06 single point with band energies, 2 runs (20 atoms): 36 s (18 k-points, bands at 1 k-point) and 3.0 min (45 k-points, bands at 6 k-points) on 16 vCPUs (Intel Xeon).", "HSE06+SOC single point with band energies (20 atoms, 18 k-points, bands at 1 k-point): 6.0 min on 16 vCPUs (Intel Xeon).", "Together these used 2.5 vCPU-hours."]}}